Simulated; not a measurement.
{"formula": "Ba2AlSbSe5", "space_group": "Cmc2_1", "property": "Raman spectrum", "method": {"name": "harmonic modes at Γ, from force constants by displacements in r²SCAN+rVV10, and Born charges and Raman tensors by perturbation theory in r²SCAN, with Placzek's formula for a powder's areas at 532 nm and 300 K, off resonance", "program": "The DFT code, with our own scripts for the modes, their symmetries and their areas", "known_error": "In our tests on 40 insulators, half of 110 measured Raman lines were met within 1.4%, and nine in ten within 7%; the line of largest area was the one that is measured strongest in 8 of 10 crystals (whose spectra we took from memory), and no efficiency was set against a measured one."}, "notes": ["Strongest means of largest area. Widths aren't calculated, and a narrow line may stand taller.", "Only a few kinds of bond are examined in naming a mode's motion, so it may also stretch others.", "Polar modes are given at their transverse frequencies, with only the Raman area that is scattered within about 15 cm⁻¹ of those. Their longitudinal and oblique waves scatter at other frequencies, and are left out of the lines, the total and the shares.", "Stability away from Γ wasn't calculated.", "The values leave out spin–orbit coupling.", "The remaining notes are on the crystal's structure and ground state.", "The gap in r²SCAN+rVV10 is typically 20 to 30% too narrow, by our tests."], "caution": "Some of these results are doubtful; see the notes after them.", "values": {"lines_allowed_by_symmetry": 51, "strongest_line_cm-1": 197, "strongest_line_percent_of_area": 33, "strongest_line_efficiency_1e-9_per_cm_per_sr": 2300, "total_efficiency_1e-9_per_cm_per_sr": 6900, "lines": [{"frequency_cm-1": 25, "symmetry": "A2", "area_percent_of_strongest": null, "kinetic_energy_and_motion": "Sb 89%"}, {"frequency_cm-1": 25, "symmetry": "B1", "area_percent_of_strongest": null, "kinetic_energy_and_motion": "Sb 76%, Se 21%"}, {"frequency_cm-1": 27, "symmetry": "A1", "area_percent_of_strongest": null, "kinetic_energy_and_motion": "Se 73%, Sb 16%"}, {"frequency_cm-1": 41, "symmetry": "A1", "area_percent_of_strongest": null, "kinetic_energy_and_motion": "Ba 62%, Se 35%"}, {"frequency_cm-1": 44, "symmetry": "B2", "area_percent_of_strongest": null, "kinetic_energy_and_motion": "Se 41%, Ba 39%, Sb 19%"}, {"frequency_cm-1": 49, "symmetry": "B2", "area_percent_of_strongest": null, "kinetic_energy_and_motion": "Se 67%, Ba 24%"}, {"frequency_cm-1": 57, "symmetry": "A2", "area_percent_of_strongest": 2, "kinetic_energy_and_motion": "Ba 50%, Se 44%"}, {"frequency_cm-1": 59, "symmetry": "A2", "area_percent_of_strongest": 2, "kinetic_energy_and_motion": "Se 64%, Ba 31%"}, {"frequency_cm-1": 64, "symmetry": "A1", "area_percent_of_strongest": 10, "kinetic_energy_and_motion": "Se 58%, Ba 32%"}, {"frequency_cm-1": 65, "symmetry": "B2", "area_percent_of_strongest": "<1", "kinetic_energy_and_motion": "Ba 48%, Se 37%"}, {"frequency_cm-1": 66, "symmetry": "A1", "area_percent_of_strongest": 6, "kinetic_energy_and_motion": "Se 60%, Ba 18%, Sb 16%"}, {"frequency_cm-1": 68, "symmetry": "B1", "area_percent_of_strongest": 8, "kinetic_energy_and_motion": "Se 63%, Ba 30%"}, {"frequency_cm-1": 69, "symmetry": "A2", "area_percent_of_strongest": 16, "kinetic_energy_and_motion": "Ba 52%, Se 43%"}, {"frequency_cm-1": 75, "symmetry": "A1", "area_percent_of_strongest": 15, "kinetic_energy_and_motion": "Ba 54%, Se 26%, Sb 17%"}, {"frequency_cm-1": 77, "symmetry": "B2", "area_percent_of_strongest": 5, "kinetic_energy_and_motion": "Se 47%, Ba 38%"}, {"frequency_cm-1": 82, "symmetry": "B1", "area_percent_of_strongest": 1, "kinetic_energy_and_motion": "Ba 50%, Se 41%"}, {"frequency_cm-1": 85, "symmetry": "B2", "area_percent_of_strongest": 2, "kinetic_energy_and_motion": "Ba 58%, Se 26%"}, {"frequency_cm-1": 85, "symmetry": "B1", "area_percent_of_strongest": 1, "kinetic_energy_and_motion": "Ba 49%, Se 43%"}, {"frequency_cm-1": 91, "symmetry": "B2", "area_percent_of_strongest": 2, "kinetic_energy_and_motion": "Se 58%, Sb 20%"}, {"frequency_cm-1": 92, "symmetry": "A1", "area_percent_of_strongest": 5, "kinetic_energy_and_motion": "Ba 56%, Se 39%"}, {"frequency_cm-1": 94, "symmetry": "A2", "area_percent_of_strongest": 10, "kinetic_energy_and_motion": "Se 69%, Ba 19%"}, {"frequency_cm-1": 108, "symmetry": "B2", "area_percent_of_strongest": "<1", "kinetic_energy_and_motion": "Ba 50%, Se 43%"}, {"frequency_cm-1": 112, "symmetry": "A1", "area_percent_of_strongest": 11, "kinetic_energy_and_motion": "Se 44%, Ba 40%"}, {"frequency_cm-1": 115, "symmetry": "A1", "area_percent_of_strongest": 7, "kinetic_energy_and_motion": "Se 68%, Ba 24%"}, {"frequency_cm-1": 118, "symmetry": "B1", "area_percent_of_strongest": 2, "kinetic_energy_and_motion": "Se 95%"}, {"frequency_cm-1": 118, "symmetry": "B2", "area_percent_of_strongest": 4, "kinetic_energy_and_motion": "Se 82%, Ba 16%"}, {"frequency_cm-1": 120, "symmetry": "B2", "area_percent_of_strongest": 3, "kinetic_energy_and_motion": "Se 69%, Ba 20%"}, {"frequency_cm-1": 123, "symmetry": "A2", "area_percent_of_strongest": 8, "kinetic_energy_and_motion": "Se 78%, Ba 20%"}, {"frequency_cm-1": 125, "symmetry": "A1", "area_percent_of_strongest": 2, "kinetic_energy_and_motion": "Se 66%, Ba 27%"}, {"frequency_cm-1": 126, "symmetry": "A2", "area_percent_of_strongest": "<1", "kinetic_energy_and_motion": "Se 90%"}, {"frequency_cm-1": 131, "symmetry": "B2", "area_percent_of_strongest": 3, "kinetic_energy_and_motion": "Se 73%, Ba 16%"}, {"frequency_cm-1": 134, "symmetry": "B1", "area_percent_of_strongest": 7, "kinetic_energy_and_motion": "Se 94%"}, {"frequency_cm-1": 135, "symmetry": "B1", "area_percent_of_strongest": 2, "kinetic_energy_and_motion": "Se 73%, Ba 26%"}, {"frequency_cm-1": 138, "symmetry": "A2", "area_percent_of_strongest": "<1", "kinetic_energy_and_motion": "Se 84%, Ba 15%"}, {"frequency_cm-1": 138, "symmetry": "A1", "area_percent_of_strongest": 3, "kinetic_energy_and_motion": "Se 56%, Sb 23%, Ba 20%"}, {"frequency_cm-1": 146, "symmetry": "A1", "area_percent_of_strongest": 3, "kinetic_energy_and_motion": "Se 78%"}, {"frequency_cm-1": 149, "symmetry": "B2", "area_percent_of_strongest": 5, "kinetic_energy_and_motion": "Se 77%, Ba 20%"}, {"frequency_cm-1": 154, "symmetry": "A1", "area_percent_of_strongest": 10, "kinetic_energy_and_motion": "Se 91%"}, {"frequency_cm-1": 162, "symmetry": "A1", "area_percent_of_strongest": 7, "kinetic_energy_and_motion": "Se 66%, Sb 34%"}, {"frequency_cm-1": 163, "symmetry": "B2", "area_percent_of_strongest": 7, "kinetic_energy_and_motion": "Se 81%"}, {"frequency_cm-1": 179, "symmetry": "B2", "area_percent_of_strongest": 4, "kinetic_energy_and_motion": "Se 84%"}, {"frequency_cm-1": 181, "symmetry": "A1", "area_percent_of_strongest": 11, "kinetic_energy_and_motion": "Se 96%"}, {"frequency_cm-1": 183, "symmetry": "B2", "area_percent_of_strongest": "<1", "kinetic_energy_and_motion": "Se 67%, Sb 28%"}, {"frequency_cm-1": 197, "symmetry": "A1", "area_percent_of_strongest": 100, "kinetic_energy_and_motion": "Se 65%, Sb 35%"}, {"frequency_cm-1": 198, "symmetry": "B2", "area_percent_of_strongest": "<1", "kinetic_energy_and_motion": "Se 66%, Sb 34%"}, {"frequency_cm-1": 261, "symmetry": "A2", "area_percent_of_strongest": "<1", "kinetic_energy_and_motion": "Al 79%, Se 21%; stretches Al–Se"}, {"frequency_cm-1": 262, "symmetry": "B1", "area_percent_of_strongest": 1, "kinetic_energy_and_motion": "Al 79%, Se 21%; stretches Al–Se"}, {"frequency_cm-1": 332, "symmetry": "B2", "area_percent_of_strongest": 1, "kinetic_energy_and_motion": "Al 83%, Se 16%; stretches Al–Se"}, {"frequency_cm-1": 339, "symmetry": "A1", "area_percent_of_strongest": 10, "kinetic_energy_and_motion": "Al 83%, Se 16%; stretches Al–Se"}, {"frequency_cm-1": 382, "symmetry": "A1", "area_percent_of_strongest": "<1", "kinetic_energy_and_motion": "Al 84%, Se 16%; stretches Al–Se"}, {"frequency_cm-1": 392, "symmetry": "B2", "area_percent_of_strongest": "<1", "kinetic_energy_and_motion": "Al 83%, Se 17%; stretches Al–Se"}], "optical_modes_by_where_symmetry_allows_them": {"Raman": "9A2", "Raman and infrared": "17A1 + 8B1 + 17B2"}, "mean_electronic_permittivity": 7.06}, "structure": {"cell": {"a": 4.199, "b": 18.597, "c": 13.451}, "sites": [["Ba", "4a", 0, 0.1157, 0], ["Ba", "4a", 0, 0.1297, 0.3587], ["Al", "4a", 0, 0.4472, 0.2663], ["Sb", "4a", 0, 0.2039, 0.6548], ["Se", "4a", 0, 0.0251, 0.6747], ["Se", "4a", 0, 0.291, 0.0149], ["Se", "4a", 0, 0.3207, 0.3102], ["Se", "4a", 0, 0.3435, 0.6776], ["Se", "4a", 0, 0.494, 0.9211]], "relaxed_in": "r²SCAN+rVV10", "starting_structure": "a calculated one from the Alexandria database"}, "ground_state": {"method": "r²SCAN+rVV10", "program": "dft", "energy_above_hull_meV_per_atom": 13, "magnetic_order": "none"}, "notes_on_the_results": {"notes": ["Its lines under 50 cm⁻¹ aren't counted among the strongest, in the shares or in the efficiencies. They lie close to the laser's own line, and their areas go nearly as the inverse square of an unsure frequency. As calculated, and in percent of the strongest line above 50 cm⁻¹, those areas are 148 at 25, 111 at 25, 63 at 27, 1 at 41, 6 at 44 and 8 at 49 cm⁻¹.", "In the vibration at 197 cm⁻¹, with the largest move of an atom taken as 0.1 Å, the first-order changes of length include −0.01 to +0.02 Å for Al–Se (2.35 to 2.49 Å long), 0.00 to +0.16 Å for Sb–Se (2.62 to 3.00 Å long, and changing most at 2.62) and −0.03 to 0.00 Å for Ba–Se (3.23 to 3.80 Å long, and changing most at 3.25).", "For the three strongest lines above 50 cm⁻¹, the sites with at least 15% of the kinetic energy are: Se4 (58%) and Sb (35%) in the A1 line at 197 cm⁻¹; Ba1 (33%), Ba2 (19%) and Se4 (18%) in the A2 line at 69 cm⁻¹; Ba1 (42%), Sb (17%) and Se1 (15%) in the A1 line at 75 cm⁻¹. An element's sites are numbered in the structure's order.", "With a least direct gap of only 1.89 eV in r²SCAN+rVV10, the Raman strengths are rough, and in our test a gap of 1.2 eV gave ZnO the wrong strongest line. They grow fast as a gap narrows, so any error in the gap shows in them, and a laser of 2.33 eV that is near the real gap, or above it, gives other strengths, by resonance."]}, "run_times": {"this_property": ["r²SCAN+rVV10 finite-difference Γ-point phonons with their ground state (18 atoms, 40 k-points): 7.8 min on 16 vCPUs (Intel Xeon).", "r²SCAN DFPT permittivity and Born charges with their ground state (18 atoms, 40 k-points, further k-points of its own for the field's response): 2.3 min on 16 vCPUs (Intel Xeon).", "r²SCAN DFPT Raman tensors and χ⁽²⁾ with their ground state (18 atoms, 20 k-points, 135-point k-mesh for the density and further k-points of its own for the field's response): 17 min on 16 vCPUs (Intel Xeon).", "Together these used 7.2 vCPU-hours."]}}